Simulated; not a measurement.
{"formula": "Cs4SrPb3F12", "space_group": "Im-3m", "property": "refractive index and optical absorption", "method": {"name": "r²SCAN by independent particles, moved to HSE06's gap, without excitons, local fields, phonons or spin–orbit coupling", "program": "dft", "known_error": "In our tests on 54 crystals with direct gaps over 1.2 eV, it missed the refractive index measured below the gap by 3% on average, while Abbe numbers were about a quarter too high, and absorption near the edge was often only half the measured."}, "notes": ["The onsets share the error of HSE06's gap. In our tests on ten halides of Tl or Pb, HSE06 without spin–orbit coupling missed the measured gap by 0.3 eV on average, either way.", "In our tests on five halides of Tl or Pb, HSE06's gap with the coupling was 0.4 to 1.0 eV narrower than the measured one.", "The remaining notes are on the crystal's structure and ground state.", "Without spin–orbit coupling, the gap in r²SCAN of a halide of Tl or Pb is typically about 10% too narrow.", "With spin–orbit coupling a gap in r²SCAN is usually too narrow, so it needn't be nearer the real one than the gap without."], "caution": "Some of these results are doubtful; see the notes after them.", "values": {"refractive_index_at_long_wavelengths": 1.63, "electronic_permittivity": 2.67, "refractive_index_at_589_nm": 1.66, "abbe_number": 32, "onset_of_direct_absorption_at_1_per_μm_eV": 4.6, "onset_above_band_gap_eV": 0.01, "onset_of_direct_absorption_at_10_per_μm_eV": 5.08, "direct_absorption_at_589_nm_per_μm": 0, "efficiency_of_an_ideal_solar_cell_0.5_μm_thick_by_direct_absorption_percent": 0.0}, "structure": {"cell": {"a": 9.635}, "sites": [["Cs", "8c", 0.25, 0.25, 0.25], ["Sr", "2a", 0, 0, 0], ["Pb", "6b", 0, 0.5, 0.5], ["F", "12d", 0.25, 0, 0.5], ["F", "12e", 0.2476, 0, 0]], "relaxed_in": "r²SCAN", "starting_structure": "a calculated one from the Alexandria database"}, "ground_state": {"method": "r²SCAN", "program": "dft", "energy_above_hull_meV_per_atom": 16, "magnetic_order": "none"}, "notes_on_the_results": {"notes": ["Every transition is moved up by 0.68 eV, which makes the least direct gap 4.59 eV, as in HSE06. That is also its band gap. The calculated cell is nearly 4 copies of a smaller one, whose bands it folds together, so the least direct gap here may be an indirect gap of that smaller cell.", "The transition across r²SCAN's least direct gap, at H in this cell's folded zone, is allowed: its Kane energy 2|p|²/m is 5.99 eV, as a mean over polarisations. That is summed over the 3 transitions within about 0.03 eV of the lowest.", "Up to 12 eV, the mean ε₂, smoothed by 0.1 eV, has peaks of 2.0 at 5.7 eV, 1.9 at 7.2 eV and 2.5 at 8.7 eV.", "Spin–orbit coupling, which is left out, narrows the band gap by 0.91 eV, and may move the onsets by as much."]}, "run_times": {"this_property": ["HSE06 single point with band energies (20 atoms, 3×3×3 k-mesh, bands at 2 k-points): 30 s on 16 vCPUs (Intel Xeon).", "r²SCAN single point with independent-particle optics (20 atoms, 32 k-points, 175 bands, k·p interpolation between the k-points): 2.0 min on 4 vCPUs (Intel Xeon).", "r²SCAN single point with independent-particle optics (20 atoms, 32 k-points, 1 k-point for the optics, 48 empty bands): 48 s on 4 vCPUs (Intel Xeon).", "Together these used 19 vCPU-minutes."]}}